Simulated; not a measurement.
{"formula": "Ca4PdPt3", "space_group": "P4/mmm", "property": "electric field gradients and quadrupole couplings", "method": {"name": "r²SCAN", "program": "dft", "known_error": "In our tests on 74 crystals, 83 quadrupole couplings of various elements lay typically 10% from the measured ones, and within 25% four times in five, though small ones can be far off."}, "notes": ["Spin–orbit coupling is left out, which can move the gradients at and beside Pt. In our tests it moved some heavy elements' by next to nothing, and Bi's in Bi₂Se₃ by over half."], "caution": "Some of these results are doubtful; see the notes after them.", "values": {"sites": null}, "structure": {"cell": {"a": 4.912, "c": 6.939}, "sites": [["Ca", "4i", 0, 0.5, 0.2533], ["Pd", "1a", 0, 0, 0], ["Pt", "1b", 0, 0, 0.5], ["Pt", "1c", 0.5, 0.5, 0], ["Pt", "1d", 0.5, 0.5, 0.5]], "relaxed_in": "r²SCAN", "starting_structure": "a calculated one from the Alexandria database"}, "ground_state": {"method": "r²SCAN", "program": "dft", "energy_above_hull_meV_per_atom": 34, "magnetic_order": "none"}, "notes_on_the_results": {"notes": ["The gradients are for atoms at rest. Vzz is the tensor's principal value of largest size, in 10²¹ V/m², and η its asymmetry. A site's number counts its element's sites in the structure's order. None is given as a value, since a gradient at Pt didn't settle.", "At Pt1, Vzz = −0.32 along c and η = 0. A coarser mesh of k-points changes it by 11%.", "The gradient at Pt2 didn't settle, since its Vzz of about −0.19 changes by 0.11 on a coarser mesh of k-points.", "The gradient at Pt3 didn't settle, since its Vzz of about −0.33 changes by 0.09 on a coarser mesh of k-points.", "By Löwdin's projections, Pt1's d orbitals hold 9.22 electrons, and dxy + dx²−y² − (dxz + dyz)/2 − dz² is +0.02, with z along the axis of Vzz. These counts move charge from anions to cations, so they compare only between sites with like neighbours, and to about 0.03 electron. A positive imbalance makes Vzz more positive, but uneven p orbitals, which aren't counted, often outweigh it.", "Vzz at other sites: Ca −0.31 (with η = 0.88, so of unsure sign), Pd −0.01. Vzz at Pd is unsure, since it changes much with the k-points.", "At another element's site that isn't called unsure, a coarser mesh of k-points may change the gradient by up to a quarter, or by 0.04 × 10²¹ V/m² where it is small."]}, "run_times": {"this_property": ["r²SCAN single point with electric field gradients (8 atoms, 2,304 k-points, 800 eV cutoff): 37 s on 16 vCPUs (AMD EPYC).", "r²SCAN single point with electric field gradients (8 atoms, 1,134 k-points, 800 eV cutoff): 51 s on 4 vCPUs (AMD EPYC).", "r²SCAN single point (8 atoms, 490 k-points): 14 s on 4 vCPUs (AMD EPYC).", "Together these used 14 vCPU-minutes."]}}